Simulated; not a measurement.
{"formula": "Ba2TcO4", "space_group": "I4/mmm", "property": "band gap", "method": {"name": "HSE06, without phonons or spin–orbit coupling", "program": "dft", "known_error": "In our one test on a magnet of a 4d or 5d metal HSE06's gap was about 2 eV wider than the measured one, and in 44 magnetic insulators of 3d metals it missed by 0.7 eV on average."}, "notes": ["Whether the gap is direct is judged in the zone of the magnetic cell, which is twice as large as the crystal's primitive cell and folds its bands.", "Excitations within a partly filled d shell can absorb light far below this gap.", "The remaining notes are on the crystal's structure and ground state.", "r²SCAN can choose the wrong magnetic order, or give one to a crystal that really has none."], "values": {"band_gap_eV": 2.91, "gap_type": "indirect", "least_direct_gap_eV": 3.07}, "structure": {"cell": {"a": 4.025, "c": 13.412}, "sites": [["Ba", "4e", 0, 0, 0.3543], ["Tc", "2a", 0, 0, 0], ["O", "4c", 0, 0.5, 0], ["O", "4e", 0, 0, 0.1531]], "relaxed_in": "r²SCAN", "starting_structure": "a calculated one from the Open Quantum Materials Database"}, "ground_state": {"method": "r²SCAN", "program": "dft", "energy_above_hull_meV_per_atom": 0, "band_gap_eV": 1.63, "magnetic_order": "antiferromagnetic"}, "run_times": {"this_property": ["HSE06 single point with band energies (14 atoms, 36 k-points, bands at 6 k-points, spin-polarised): 20 s on 16 vCPUs (AMD EPYC)."]}}